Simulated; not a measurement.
{"formula": "Bi6ZrO12", "space_group": "R-3", "property": "surface energy and work function", "of": {"face": "(0 1 -1 2)", "termination": "half a plane of O, with Bi at 0.73 Å, half a plane of O at 0.90 Å and BiO2 at 1.35 Å beneath it as cut"}, "method": {"name": "r²SCAN on a slab", "program": "dft"}, "notes": ["The cut isn't flat, but goes round some atoms.", "The slab is bare and stoichiometric. A learned potential (PET-OMat) chose its cut and starting positions, from which r²SCAN relaxed it, with its middle held.", "The values leave out spin–orbit coupling.", "The remaining notes are on the crystal's structure and ground state.", "Without a U, r²SCAN can turn an insulating oxide or halide with moments into a metal.", "r²SCAN can give a metal moments that are too large, or that the real one lacks, and can choose the wrong order."], "caution": "Some of these results are doubtful; see the notes after them.", "values": {"surface_energy_J_per_m2": null, "work_function_eV": null}, "structure": {"cell": {"a": 10.237, "c": 9.611}, "sites": [["Bi", "18f", 0.0451, 0.2464, 0.6649], ["Zr", "3a", 0, 0, 0], ["O", "18f", 0.0395, 0.1898, 0.8827], ["O", "18f", 0.0378, 0.2056, 0.3824]], "relaxed_in": "r²SCAN", "starting_structure": "a calculated one from the Alexandria database", "slab": {"atoms": 57, "thickness_A": 12.7, "surface_cell": {"a": 6.72, "b": 10.24, "gamma": 90.0}}}, "ground_state": {"method": "r²SCAN", "program": "dft", "energy_above_hull_meV_per_atom": 91, "magnetic_order": "ferromagnetic", "kind_of_order_is_decided_in_this_method": false}, "notes_on_the_results": {"notes": ["More than 3.5 Å below the face, neighbouring atoms move 0.5 Å against each other as the slab relaxes, so it may no longer be a piece of this crystal. So its figures are unreliable, and none is given as a value.", "The cut breaks 11.6 Bi–O (2.16 to 2.21 Å) bonds per nm², besides 5.8 Bi–O (2.74 Å) contacts, for the two new faces together.", "The remaining notes are on the crystal's structure and ground state.", "The magnetic order is undecided, since the lowest states are too close to rank with confidence.", "The ground state's Fermi level lies about 0.3 eV below a gap of about 3.1 eV, with 2 holes between them for every 19 atoms.", "By the formula's charges, its Bi has a partly filled s shell, so in the real crystal those ions may split into two valences, and have no moments. In our tests the lowest forms of BaBiO₃, SrBiO₃ and BiO₂ had two Bi sites and no moments."], "on_the_method": {"known_error": "None applies, since it gives no value."}}, "run_times": {"this_property": ["The learned potential PET-OMat, first guess at the structure, which DFT may not use (19 atoms): 10 s on 4 vCPUs (Intel Xeon).", "The learned potential PET-OMat, screening and relaxations of candidate slabs, 6 runs: from 10 s (at most 96 atoms) to 7.3 min (at most 96 atoms, 12 faces) on 16 vCPUs, summing to 18 min.", "r²SCAN relaxation in a fixed cell, 8 runs (spin-polarised, cell with vacuum): from 5.0 min (38 atoms, 36 k-points, 10 steps) to 38 min (114 atoms, 12 k-points, 15 steps) on 16 vCPUs, summing to 1.9 h.", "r²SCAN single point, 11 runs: from 68 s (19 atoms, 810 k-points) to 20 min (114 atoms, 24 k-points, spin-polarised, cell with vacuum) on 16 vCPUs, summing to 57 min.", "r²SCAN single point with band energies, 2 runs (cell with vacuum): 2.5 min (38 atoms, 81 k-points, bands at 20 k-points) and 9.3 min (114 atoms, 24 k-points, bands at 14 k-points) on 16 vCPUs (Intel Xeon).", "Together these used 54 vCPU-hours.", "These runs were for 6 cuts of its faces together."]}}